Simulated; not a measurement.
{"property": "local vibrational modes of a defect", "host": "bulk hexagonal BN", "formula": "BN", "defect": "Be on a site of B paired with N on a site of B", "symbol": "Be_B–N_B", "charge": "0", "space_group_of_the_host": "P6_3/mmc", "series": ["Local modes of N on a site of B paired with another defect, in bulk hexagonal BN", "Local modes of Be_B–N_B in bulk hexagonal BN, by charge", "Local modes of Be_B–N_B(0) across hosts"], "method": "Every value is calculated by DFT, and not measured, in the plane-wave PAW program VASP 6.6.1, and is in the meta-GGA r²SCAN unless it's under another method's name. The cell has 96 sites, on the measured lattice (Wyckoff, Crystal Structures, volume 1, 1963), with one mean-value k-point, a cutoff of 500 eV and the PAW files B_GW, Be and N_GW_new. Each run began with a rough one in PBEsol. The form and spin that it starts from were the lowest at this charge in HSE06, in a search of many sites, shapes and spins in our DFT code, on an earlier build, in which this charge is stable for some Fermi levels. That leaves out states whose carrier spreads into the host's bands. Such a search misses a lower form in about 4% of cases. r²SCAN relaxed that start, and moved the light atom (N#1) by ±0.02 Å along three axes. The other force constants began as the perfect supercell's in r²SCAN, with guessed springs for new bonds. Those that a local mode needs were then calculated, by further moves along it, until at least 95% of it lay along calculated moves. That analysis is by our own code. To compare methods, the screened hybrid HSE06 and the GGAs PBEsol and RPBE were each set to relax the defect in that cell, and to move one light atom there along its stiffest axis. All keep that one lattice. Each method's own would change its values. There is no dispersion term, spin–orbit coupling, temperature or zero-point expansion of the lattice.", "lab_check": "For modes of heavier atoms, r²SCAN passed a check against 45 measured lines in semiconductors, with none in an oxide. It found no mode for one. Its harmonic values of the rest were 2.0% off on average and 9% at worst, and its changes between defects in one host were 8% off, with the right sign in 269 of the 270 that were over 3%. HSE06 was about 2% off, and PBEsol and RPBE 3 to 4% too low. Over both H and heavier atoms, 45 isotope shifts were 4.6% off. Most of the measured lines were read in abstracts, reviews and tables, and no mode in a gap of the host's bands was among them.", "known_error": "In 95 defects in oxides, nitrides and other crystals with wide gaps, a cell of about twice this size changed local modes by 0.5% on average and 2.6% at most, but for one that relaxed otherwise. A 2×2×2 k-mesh changed those of about 120 defects by 0.2% on average and 3% at most. Harder PAW files at 950 eV changed 115 defects' modes by 0.5% on average and 7% at most. Moving every atom changed three defects' by at most 0.2%. A mode near a band's edge can count as local in one cell and not in another, and one can be missed if it's weakly localised, above all in a gap, or if it lies mostly on a displaced neighbour. Under 1,000 cm⁻¹ HSE06's values, which come from its forces, are now and then rough. ", "definitions": "A local mode here lies outside the perfect crystal's phonon bands (over 1% above their top, or in a gap and 2.5% clear of them), and has at least 30% of its kinetic energy on the light atoms and their neighbours. The defect's other atoms may have modes of their own, which are given apart, and only where they were calculated and lie over 2% above the bands. The point group is that of the atoms within about 3 Å of the defect, to 0.05 Å. Modes that it makes degenerate are given as one, at their mean, since the cell's shape and its k-points can split them, and can lower the point group too. Wavenumbers are harmonic unless they're called anharmonic, and are for each element's commonest isotope. Whether a mode shows in infrared absorption or Raman scattering isn't calculated. A light atom's force constants and own wavenumbers are with every other atom held, along its three principal axes, and aren't lines of a spectrum. Its quartiles are those of the wavenumbers among which its kinetic energy along that axis is shared once all atoms move. Inside the host's bands these are rough, since they rest mostly on the perfect crystal's force constants, and are no sharp lines. A small v is a vacancy.", "structure_in_r²SCAN": {"shape": "One N lies on a 3-fold site of B, with 3 N at 1.34 to 1.41 Å. One Be lies on a 3-fold site of B, with 3 N at 1.53 to 1.58 Å. Those two atoms are 2.55 Å apart.", "point_group": "Cs", "atoms_Å": {"N#1": "0.000 0.000 0.000", "N#2": "-1.145 -0.702 0.009", "N#3": "1.214 -0.677 0.009", "N#4": "-0.024 1.407 0.009", "Be#5": "-2.545 0.033 0.007"}, "largest_force_left_eV/Å": 0.01}, "electrons_in_r²SCAN": {"net_spin_μB": 1, "moments_in_the_atoms'_spheres_μB": {"N#1": 0.4, "N#2": 0.11, "N#3": 0.05, "N#4": 0.05}, "least_gap_within_one_spin_at_the_k_point_eV": 2.81, "energies_of_other_net_spins_above_it_unrelaxed_eV": {"3 μB": 5.07}}, "top_of_the_host's_phonon_bands_in_r²SCAN": "1541 cm⁻¹, from the force constants of a perfect cell of 168 sites. Those lack the long-range field of the longest longitudinal optical waves, which may lie higher, or in a gap. Without that field a gap among the optical bands can also close, and a mode in it then isn't listed.", "local_modes": "In r²SCAN none was found about N#1, whose motion is shared among the host's own modes, or only weakly localised.", "light_atoms_in_r²SCAN": [{"atom": "N#1", "neighbours_Å": {"N#2": 1.343, "N#3": 1.39, "N#4": 1.407}, "principal_axes": [{"axis": "-0.87 -0.48 0.00", "force_constant_eV/Å²": 63.0, "own_wavenumber_cm⁻¹": 1106, "quartiles_cm⁻¹": [690, 1240, 1320]}, {"axis": "-0.48 0.87 0.00", "force_constant_eV/Å²": 54.6, "own_wavenumber_cm⁻¹": 1029, "quartiles_cm⁻¹": [680, 1150, 1210]}, {"axis": "0.00 0.00 1.00", "force_constant_eV/Å²": 0.97, "own_wavenumber_cm⁻¹": 137, "quartiles_cm⁻¹": [100, 100, 150]}]}], "own_wavenumber_of_N#1_along_its_stiffest_axis": {"by_method_cm⁻¹": {"r²SCAN": 1106, "HSE06": 1140, "PBEsol": 1116, "RPBE": 1102}, "methods'_range_as_%_of_their_mean": 3.4}, "bonds_by_method_Å": {"mean from N#1 to N#2 and N#3": {"r²SCAN": 1.366, "HSE06": 1.359, "PBEsol": 1.36, "RPBE": 1.368}}, "host_crystal": {"primitive_cell_Å": ["2.5040 0.0000 0.0000", "-1.2520 2.1685 0.0000", "0.0000 0.0000 6.6610"], "supercell_matrices": {"96 sites": [[3, 0, 1], [-3, 0, 1], [-2, -4, -1]]}}, "run_times": ["r²SCAN relaxation, force constants and local modes, in VASP, in the small cell (96 atoms): 1,199 s on 16 vCPUs (AMD EPYC).", "HSE06 relaxation and displacements, in VASP, in the small cell (96 atoms): 955 s on 32 vCPUs (AMD EPYC).", "PBEsol relaxation and displacements, in VASP, in the small cell (96 atoms): 444 s on 16 vCPUs (AMD EPYC).", "RPBE relaxation and displacements, in VASP, in the small cell (96 atoms): 366 s on 16 vCPUs (AMD EPYC).", "r²SCAN single point at another spin, in VASP, in the small cell (96 atoms): 103 s on 16 vCPUs (Intel Xeon)."]}